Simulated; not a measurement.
{"fragment": "Mo((CH3)3CN)(N(CH3)2)", "formula": "MoC6H15N2", "face": "tetragonal MoSi₂(110)", "about": "Part of a network of reactions for the thermal atomic layer deposition of MoSi2 on itself. The slab was cut from the crystal at rev-vdW-DF2's lattice (a = 3.215, c = 7.867 Å), and is 6.8 Å thick, with its lowest 50% of atoms held and Mo and Si outermost. In rev-vdW-DF2 its surface energy is 8% above that of the lowest face that was tried, (112), at chemical potentials midway between those of the film's equilibria with its two neighbouring solids. In rev-vdW-DF2's tests of this slab with Cl, CO and an adatom, a finer k-mesh than the energies' moved an energy of adsorption by up to 0.005 eV (0.2%), a wider cell (where the site was the same) by 0.007 eV (0.3%), and more held layers by 0.04 eV (2.1%), where the percentages are of those energies' mean size. The film is taken to be this form of the crystal, though it may grow in another, or be amorphous.", "method": "Plane-wave PAW DFT. rev-vdW-DF2 made the structures and vibrations, from starts that learned potentials proposed, and r²SCAN+rVV10, optB88-vdW and RPBE are single points on those structures. optB88-vdW is close kin to rev-vdW-DF2, so their agreement shows little, and RPBE has no dispersion, so it binds large fragments too weakly. A star marks what is adsorbed. Each fragment is alone in its cell on a clean face, where a film that grows is crowded and rough. Energies are electronic, with no zero-point energy unless they say so. The slab is Mo28Si56, with its lowest 42 atoms held, in a cell of 1.25 nm² by 25 Å, with a dipole correction. Its k-mesh is 2×2 shifted for structures and 3×3 for energies, which are extrapolated from a Gaussian smearing of 0.2 eV. Each energy had a search for lower electronic states. rev-vdW-DF2's also tested for a magnet, and the other methods have spin only where it found one. Free molecules and solids were relaxed in rev-vdW-DF2 too, in cells and meshes of their own, and each method has one cutoff for them and the slab. Atoms count as bonded within 1.22 times the sum of their covalent radii plus 0.1 Å, and hollows of different stacking aren't told apart. Wavenumbers are with the slab held still, so by the reduced mass the stretch of a bond to one of its atoms is too low, by up to about half where that atom is much the lighter.", "search": "The learned potential PET-MAD relaxed 112 starts, which were made by docking it at random sites. It then tried 96 changes to the lowest. Another learned potential relaxed 144 more starts. DFT relaxed 5 of the proposed structures.", "known_errors": ["Against 9 binding energies of H, O and small molecules on Ru, Rh and Ir, derived from measurements, the mean absolute error was 0.33 eV (29% of the mean size) in rev-vdW-DF2, 0.49 (43%) in r²SCAN+rVV10, 0.33 (29%) in optB88-vdW and 0.29 (25%) in RPBE. In rev-vdW-DF2, all of them were too strong. RPBE's error is mostly that of NH₃ and two alkanes, which it binds too weakly or not at all. In rev-vdW-DF2, 7 differences between them of over 0.2 eV (0.61 on average) were 25% off, and 100% had the right sign. So rev-vdW-DF2 missed our pass mark (0.2 eV and 25%, with differences under 50% off and 85% right in sign). Trends between faces are barely tested. No measured case had a halogen, a precursor or a large ligand, or was on Mo or a compound.", "In all 26 whole reactions that were checked against tabulated enthalpies (of metal halides, carbonyls and RuO₄), all four methods put the way from the gaseous precursor to the film too far uphill, by a mean 1.6 to 1.9 eV a molecule (47% to 57% of the mean size). Their spread doesn't show this error, and how it's shared among the steps is unknown.", "A random 75 early fragments were searched again, about three times as hard and from another seed. In rev-vdW-DF2 that found a state over 0.1 eV lower (3% of a mean formation energy) in 6 of them, by at most 0.8 eV. The larger ones among them had had about 50 to 65 starts on PET-MAD, where later ones have 112."], "formation_energy_eV": {"reaction": "Mo(solid) + 6 CH4(g) + 2 NH3(g) → Mo((CH3)3CN)(N(CH3)2)* + 7.5 H2(g)", "rev-vdW-DF2": 3.19, "r²SCAN+rVV10": 3.8, "optB88-vdW": 2.95, "RPBE": 6.04, "range": "3.09 eV, 77% of their mean size (0.85 eV without RPBE)", "signs": "agree"}, "in_rev-vdW-DF2": {"bonded": "Mo to 2 Mo and 2 Si; N to 1 Mo (×2)", "bonds_to_the_slab_Å": {"Mo1–Si(s)": [2.36, 2.38], "Mo1–Mo(s)": [2.88, 2.94], "N15–Mo(s)": [2.03], "N20–Mo(s)": [2.27]}, "own_bonds_Å": {"C2–C6": 1.54, "C6–C7": 1.53, "C6–C11": 1.53, "Mo1–N15": 1.93, "C6–N15": 1.47, "Mo1–N20": 2.17, "C16–N20": 1.47, "N20–C21": 1.48}, "bader_charge_e": -0.66, "bader_charges_e": {"Mo1": 0.66, "C2": -0.02, "C6": 0.37, "C7": 0.02, "C11": 0.02, "N15": -1.12, "C16": 0.3, "N20": -1.1, "C21": 0.29}, "work_function_eV": {"clean": 4.45, "with_it": 3.53}, "d_band_centre_of_the_bonded_atoms_when_clean_eV": -0.11, "largest_move_of_a_slab_atom_Å": 0.19, "wavenumbers_cm-1": "42 64 74 76 110 126 134 158 167 189 220 227 236 266 274 275 277 286 296 342 383 432 482 485 500 631 762 886 895 899 923 971 997 999 1006 1055 1097 1117 1169 1187 1192 1194 1323 1336 1361 1375 1399 1412 1414 1419 1424 1428 1430 1436 1442 1443 1452 2853 2857 2861 2899 2903 2919 2923 2927 2982 2984 2986 2996 3001 3003 3005", "poses_and_their_eV_above_it_on_the_structures_mesh": [["Mo to 2 Mo and 2 Si; N to 1 Mo (×2)", 0.0], ["Mo to 2 Mo and 2 Si; N to 1 Mo and 1 Si; N to 1 Mo", 0.19]], "structure_Å": "Mo1 0.00 0.00 1.88; C2 -0.45 -1.29 4.42; H3 0.60 -0.97 4.34; H4 -1.13 -0.43 4.25; H5 -0.62 -1.61 5.46; C6 -0.76 -2.42 3.41; C7 -2.22 -2.85 3.54; H8 -2.90 -2.01 3.32; H9 -2.42 -3.22 4.55; H10 -2.44 -3.66 2.82; C11 0.18 -3.61 3.65; H12 0.04 -4.01 4.67; H13 -0.04 -4.41 2.93; H14 1.23 -3.31 3.52; N15 -0.51 -1.85 2.08; C16 -0.77 2.79 3.01; H17 -0.82 2.45 4.07; H18 -0.62 3.88 3.01; H19 -1.75 2.58 2.55; N20 0.31 2.11 2.29; C21 1.56 2.35 3.05; H22 2.40 1.80 2.62; H23 1.81 3.42 3.05; H24 1.44 2.04 4.11; Si(s) 1.38 -0.22 -0.03; Si(s) -1.43 0.36 0.01; Mo(s) -0.47 -2.19 0.08; Mo(s) 0.40 2.25 0.03"}, "run_times": ["a search for a fragment's poses with the learned potential PET-MAD (108 atoms): 1,205 s on 16 vCPUs (Intel Xeon).", "relaxations with a learned potential, and not DFT (108 atoms): 42 s on one shared H100.", "rev-vdW-DF2 relaxation of a slab, 6 runs (84 to 108 atoms): 23 to 1,410 s each on 16 vCPUs (AMD EPYC, Intel Xeon).", "rev-vdW-DF2 single point on a slab, with a search for lower electronic states, 3 runs (84 to 108 atoms): 23 to 1,829 s each on 16 vCPUs (AMD EPYC, Intel Xeon).", "r²SCAN+rVV10 single point on a slab, with a search for lower electronic states, 2 runs (84 to 108 atoms): 89 to 133 s each on 16 vCPUs (AMD EPYC).", "optB88-vdW single point on a slab, with a search for lower electronic states, 2 runs (84 to 108 atoms): 34 to 52 s each on 16 vCPUs (AMD EPYC).", "RPBE single point on a slab, with a search for lower electronic states, 2 runs (84 to 108 atoms): 37 to 43 s each on 16 vCPUs (AMD EPYC).", "rev-vdW-DF2 force constants of an adsorbate by finite differences in the DFT code, 4 runs (108 atoms): 726 to 1,163 s each on 16 vCPUs (AMD EPYC, Intel Xeon)."]}